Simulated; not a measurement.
{"series": "the reactions of one O vacancy (at O238, a vacancy of O) in a stack of SiO₂ on the polar faces of Al₀.₂₅Ga₀.₇₅N, by the reagent", "what_changes": "the reagent", "about": "These values are gathered from the members' own records, and the series may have further members that aren't given here. A pair of members is compared in the methods that have both. The methods disagree on it if two put it in opposite orders, each by more than any stated margin, and it's otherwise too close to tell if one is within that margin. Signs are counted likewise. A percentage is null where the mean size is within the margin. Agreement between methods doesn't show that they're right.", "quantities": [{"quantity": "the barrier from the start, in eV", "methods_and_checks": [{"for": ["H that leaves", "a proton that strips its H"], "about": "Plane-wave PAW DFT, with waves that fade out about a cutoff of 510 eV and end at 561, the one k-point (¼, ¼, ¼) and 0.01 eV of Gaussian smearing. A learned potential proposed each route, and r²SCAN and HSE06 each relaxed its ends and its elastic band, unless a member's note says otherwise. The other hybrids are single points on HSE06's path, and the other functionals on r²SCAN's. Each member has its own lowest route, so the partner atoms can differ, as well as what the series changes. A route has a start and an end. Each is this route's own local minimum, with the reactants or the products side by side, and their lowest form can lie well under it. Against 10 measured activation energies of H₂'s reaction with dangling bonds and of the H's loss, with zero-point terms, HSE06 was 0.35 eV off on average (16% of their size). That missed our marks, but beat predicting no change between like cases. The others' mean misses were: HISS 0.36 eV (17%), r²SCAN 0.39 eV (18%). At the Si and Ge of a channel, its barriers counted from H₂ in the gas were on average 0.33 eV too low (21%), and its energies to free an H atom 0.48 eV too high (18%). Some of the measured barriers count from H₂ dissolved in the oxide, which could move that first error by 0.1 eV (6%) either way. Those are all in Si, SiGe, SiC or SiO₂, and no other material's, passivant's or step's energy was checked."}, {"for": ["H₂"], "about": "Plane-wave PAW DFT, with waves that fade out about a cutoff of 510 eV and end at 561, the one k-point (¼, ¼, ¼) and 0.01 eV of Gaussian smearing. A learned potential proposed each route, and r²SCAN and HSE06 each relaxed its ends and its elastic band, unless a member's note says otherwise. The other hybrids are single points on HSE06's path, and the other functionals on r²SCAN's. Each member has its own lowest route, so the partner atoms can differ, as well as what the series changes. A route has a start and an end. Each is this route's own local minimum, with the reactants or the products side by side, and their lowest form can lie well under it. A site alone was relaxed once from the clean stack's structure, with no search for lower forms. Against 10 measured activation energies of H₂'s reaction with dangling bonds and of the H's loss, with zero-point terms, HSE06 was 0.35 eV off on average (16% of their size). That missed our marks, but beat predicting no change between like cases. The others' mean misses were: HISS 0.36 eV (17%), r²SCAN 0.39 eV (18%). At the Si and Ge of a channel, its barriers counted from H₂ in the gas were on average 0.33 eV too low (21%), and its energies to free an H atom 0.48 eV too high (18%). Some of the measured barriers count from H₂ dissolved in the oxide, which could move that first error by 0.1 eV (6%) either way. Those are all in Si, SiGe, SiC or SiO₂, and no other material's, passivant's or step's energy was checked."}], "members": [{"member": "H that leaves", "note": "The step is H in the O vacancy → the vacancy + H on a nearby anion, in a cell of charge +1. The two paths differ in whether Al145–Si185 changes, so some of the functionals' spread may come from that.", "HSE06": 1.89, "HISS": 2.12, "r²SCAN": 1.92}, {"member": "H₂", "note": "The step is the O vacancy + H₂ → 2 H on its cations. In r²SCAN another route's start, with the reactants placed otherwise, lies 0.15 eV under this one's, so the barrier from there is that much higher. The two paths differ in whether Ga150–O243 changes, so some of the functionals' spread may come from that.", "HSE06": 0.5, "HISS": 0.6, "r²SCAN": 0.41, "r²SCAN+rVV10": 0.41, "RPBE": 0.42}, {"member": "a proton that strips its H", "note": "The step is H in the O vacancy + H on a nearby anion → the vacancy + H₂, in a cell of charge +2. In HSE06 and r²SCAN the end's H₂ is stretched, so it is bound to the site and not free.", "HSE06": 0.9, "HISS": 0.97, "r²SCAN": 0.81}], "agreement": {"margin": 0.05, "all methods": {"on_each_member's_sign": {"agree": 3, "disagree": 0}, "on_each_pair's_order": {"agree": 3, "disagree": 0}}, "HISS against HSE06": {"on_each_member's_sign": {"agree": 3, "disagree": 0}, "on_each_pair's_order": {"agree": 3, "disagree": 0}, "mean_difference": 0.133, "mean_absolute_difference_as_percent_of_the_mean_size": 12.2, "mean_absolute_difference_in_changes_between_members_as_percent_of_their_mean_size": 11.5}, "r²SCAN against HSE06": {"on_each_member's_sign": {"agree": 3, "disagree": 0}, "on_each_pair's_order": {"agree": 3, "disagree": 0}, "mean_difference": -0.05, "mean_absolute_difference_as_percent_of_the_mean_size": 6.4, "mean_absolute_difference_in_changes_between_members_as_percent_of_their_mean_size": 8.6}}}, {"quantity": "the reverse barrier, in eV", "methods_and_checks": [{"for": ["H that leaves", "a proton that strips its H"], "about": "Plane-wave PAW DFT, with waves that fade out about a cutoff of 510 eV and end at 561, the one k-point (¼, ¼, ¼) and 0.01 eV of Gaussian smearing. A learned potential proposed each route, and r²SCAN and HSE06 each relaxed its ends and its elastic band, unless a member's note says otherwise. The other hybrids are single points on HSE06's path, and the other functionals on r²SCAN's. Each member has its own lowest route, so the partner atoms can differ, as well as what the series changes. A route has a start and an end. Each is this route's own local minimum, with the reactants or the products side by side, and their lowest form can lie well under it. Against 10 measured activation energies of H₂'s reaction with dangling bonds and of the H's loss, with zero-point terms, HSE06 was 0.35 eV off on average (16% of their size). That missed our marks, but beat predicting no change between like cases. The others' mean misses were: HISS 0.36 eV (17%), r²SCAN 0.39 eV (18%). At the Si and Ge of a channel, its barriers counted from H₂ in the gas were on average 0.33 eV too low (21%), and its energies to free an H atom 0.48 eV too high (18%). Some of the measured barriers count from H₂ dissolved in the oxide, which could move that first error by 0.1 eV (6%) either way. Those are all in Si, SiGe, SiC or SiO₂, and no other material's, passivant's or step's energy was checked."}, {"for": ["H₂"], "about": "Plane-wave PAW DFT, with waves that fade out about a cutoff of 510 eV and end at 561, the one k-point (¼, ¼, ¼) and 0.01 eV of Gaussian smearing. A learned potential proposed each route, and r²SCAN and HSE06 each relaxed its ends and its elastic band, unless a member's note says otherwise. The other hybrids are single points on HSE06's path, and the other functionals on r²SCAN's. Each member has its own lowest route, so the partner atoms can differ, as well as what the series changes. A route has a start and an end. Each is this route's own local minimum, with the reactants or the products side by side, and their lowest form can lie well under it. A site alone was relaxed once from the clean stack's structure, with no search for lower forms. Against 10 measured activation energies of H₂'s reaction with dangling bonds and of the H's loss, with zero-point terms, HSE06 was 0.35 eV off on average (16% of their size). That missed our marks, but beat predicting no change between like cases. The others' mean misses were: HISS 0.36 eV (17%), r²SCAN 0.39 eV (18%). At the Si and Ge of a channel, its barriers counted from H₂ in the gas were on average 0.33 eV too low (21%), and its energies to free an H atom 0.48 eV too high (18%). Some of the measured barriers count from H₂ dissolved in the oxide, which could move that first error by 0.1 eV (6%) either way. Those are all in Si, SiGe, SiC or SiO₂, and no other material's, passivant's or step's energy was checked."}], "members": [{"member": "H that leaves", "note": "The step is H in the O vacancy → the vacancy + H on a nearby anion, in a cell of charge +1. The two paths differ in whether Al145–Si185 changes, so some of the functionals' spread may come from that.", "HSE06": 0.16, "HISS": 0.21, "r²SCAN": 0.07}, {"member": "H₂", "note": "The step is the O vacancy + H₂ → 2 H on its cations. In r²SCAN another route's start, with the reactants placed otherwise, lies 0.15 eV under this one's, so the barrier from there is that much higher. The two paths differ in whether Ga150–O243 changes, so some of the functionals' spread may come from that.", "HSE06": 1.37, "HISS": 1.57, "r²SCAN": 1.33, "r²SCAN+rVV10": 1.31, "RPBE": 1.24}, {"member": "a proton that strips its H", "note": "The step is H in the O vacancy + H on a nearby anion → the vacancy + H₂, in a cell of charge +2. In HSE06 and r²SCAN the end's H₂ is stretched, so it is bound to the site and not free.", "HSE06": 0.05, "HISS": 0.09, "r²SCAN": 0.04}], "agreement": {"margin": 0.05, "all methods": {"on_each_member's_sign": {"agree": 2, "disagree": 0, "too_close_to_tell": 1}, "on_each_pair's_order": {"agree": 2, "disagree": 0, "too_close_to_tell": 1}}, "HISS against HSE06": {"on_each_member's_sign": {"agree": 2, "disagree": 0, "too_close_to_tell": 1}, "on_each_pair's_order": {"agree": 3, "disagree": 0}, "mean_difference": 0.0967, "mean_absolute_difference_as_percent_of_the_mean_size": 18.4, "mean_absolute_difference_in_changes_between_members_as_percent_of_their_mean_size": 12.1}, "r²SCAN against HSE06": {"on_each_member's_sign": {"agree": 2, "disagree": 0, "too_close_to_tell": 1}, "on_each_pair's_order": {"agree": 2, "disagree": 0, "too_close_to_tell": 1}, "mean_difference": -0.0467, "mean_absolute_difference_as_percent_of_the_mean_size": 8.9, "mean_absolute_difference_in_changes_between_members_as_percent_of_their_mean_size": 6.1}}}, {"quantity": "the reaction energy, in eV", "methods_and_checks": [{"for": ["H that leaves", "a proton that strips its H"], "about": "Plane-wave PAW DFT, with waves that fade out about a cutoff of 510 eV and end at 561, the one k-point (¼, ¼, ¼) and 0.01 eV of Gaussian smearing. A learned potential proposed each route, and r²SCAN and HSE06 each relaxed its ends and its elastic band, unless a member's note says otherwise. The other hybrids are single points on HSE06's path, and the other functionals on r²SCAN's. Each member has its own lowest route, so the partner atoms can differ, as well as what the series changes. A route has a start and an end. Each is this route's own local minimum, with the reactants or the products side by side, and their lowest form can lie well under it. Against 10 measured activation energies of H₂'s reaction with dangling bonds and of the H's loss, with zero-point terms, HSE06 was 0.35 eV off on average (16% of their size). That missed our marks, but beat predicting no change between like cases. The others' mean misses were: HISS 0.36 eV (17%), r²SCAN 0.39 eV (18%). At the Si and Ge of a channel, its barriers counted from H₂ in the gas were on average 0.33 eV too low (21%), and its energies to free an H atom 0.48 eV too high (18%). Some of the measured barriers count from H₂ dissolved in the oxide, which could move that first error by 0.1 eV (6%) either way. Those are all in Si, SiGe, SiC or SiO₂, and no other material's, passivant's or step's energy was checked."}, {"for": ["H₂"], "about": "Plane-wave PAW DFT, with waves that fade out about a cutoff of 510 eV and end at 561, the one k-point (¼, ¼, ¼) and 0.01 eV of Gaussian smearing. A learned potential proposed each route, and r²SCAN and HSE06 each relaxed its ends and its elastic band, unless a member's note says otherwise. The other hybrids are single points on HSE06's path, and the other functionals on r²SCAN's. Each member has its own lowest route, so the partner atoms can differ, as well as what the series changes. A route has a start and an end. Each is this route's own local minimum, with the reactants or the products side by side, and their lowest form can lie well under it. A site alone was relaxed once from the clean stack's structure, with no search for lower forms. Against 10 measured activation energies of H₂'s reaction with dangling bonds and of the H's loss, with zero-point terms, HSE06 was 0.35 eV off on average (16% of their size). That missed our marks, but beat predicting no change between like cases. The others' mean misses were: HISS 0.36 eV (17%), r²SCAN 0.39 eV (18%). At the Si and Ge of a channel, its barriers counted from H₂ in the gas were on average 0.33 eV too low (21%), and its energies to free an H atom 0.48 eV too high (18%). Some of the measured barriers count from H₂ dissolved in the oxide, which could move that first error by 0.1 eV (6%) either way. Those are all in Si, SiGe, SiC or SiO₂, and no other material's, passivant's or step's energy was checked."}], "members": [{"member": "H that leaves", "note": "The step is H in the O vacancy → the vacancy + H on a nearby anion, in a cell of charge +1. The two paths differ in whether Al145–Si185 changes, so some of the functionals' spread may come from that.", "HSE06": 1.73, "HISS": 1.91, "r²SCAN": 1.85}, {"member": "H₂", "note": "The step is the O vacancy + H₂ → 2 H on its cations. In r²SCAN another route's start, with the reactants placed otherwise, lies 0.15 eV under this one's, so the barrier from there is that much higher. The two paths differ in whether Ga150–O243 changes, so some of the functionals' spread may come from that.", "HSE06": -0.87, "HISS": -0.97, "r²SCAN": -0.92, "r²SCAN+rVV10": -0.9, "RPBE": -0.82}, {"member": "a proton that strips its H", "note": "The step is H in the O vacancy + H on a nearby anion → the vacancy + H₂, in a cell of charge +2. In HSE06 and r²SCAN the end's H₂ is stretched, so it is bound to the site and not free.", "HSE06": 0.85, "HISS": 0.88, "r²SCAN": 0.77}], "agreement": {"margin": 0.05, "all methods": {"on_each_member's_sign": {"agree": 3, "disagree": 0}, "on_each_pair's_order": {"agree": 3, "disagree": 0}}, "HISS against HSE06": {"on_each_member's_sign": {"agree": 3, "disagree": 0}, "on_each_pair's_order": {"agree": 3, "disagree": 0}, "mean_difference": 0.0367, "mean_absolute_difference_as_percent_of_the_mean_size": 9.0, "mean_absolute_difference_in_changes_between_members_as_percent_of_their_mean_size": 10.8}, "r²SCAN against HSE06": {"on_each_member's_sign": {"agree": 3, "disagree": 0}, "on_each_pair's_order": {"agree": 3, "disagree": 0}, "mean_difference": -0.00333, "mean_absolute_difference_as_percent_of_the_mean_size": 7.2, "mean_absolute_difference_in_changes_between_members_as_percent_of_their_mean_size": 7.7}}}]}